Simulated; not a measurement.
{"formula": "Y3Co2Ge3", "space_group": "Cmcm", "property": "surface energy and work function", "of": {"face": "(0 0 1)", "terminations": ["Y, with Co at 0.32 Å beneath it as cut", "YGe, with Y at 1.96 Å beneath it as cut"]}, "method": {"name": "r²SCAN on a slab", "program": "dft", "known_error": "In our r²SCAN tests on four faces of Fe and Ni, work functions were 0.25 to 1.0 eV too low, and Fe's mean surface energy matched measurement; other magnets' are untested."}, "notes": ["The slab was started in the crystal's magnetic order, and no other was tried at the face.", "The surface stress is rough: in our test on one face of a metal, it went from 0.8 to 1.9 N/m with the mesh and the thickness.", "The moments are sizes, for each element's outermost atoms, however deep those lie. Each is within a sphere whose radius is about 0.4 of its atom's shortest bond, so a change in that bond at the face changes the value by that alone.", "The cut breaks 13.7 Y–Ge (2.92 to 2.99 Å), 13.7 Y–Y (3.52 to 3.68 Å), 9.1 Y–Co (3.19 Å) and 4.6 Co–Ge (2.62 Å) bonds per nm², for the two new faces together.", "The slab's two sides differ, so its energy and stress are their means, and any pair of numbers is in the order of the terminations.", "The slab is bare and stoichiometric. A learned potential (PET-OMat) chose its cut and starting positions, from which r²SCAN relaxed it, with its middle held. A reconstruction may have been missed, and no other thickness was tried.", "The remaining notes are on the crystal's structure and ground state.", "r²SCAN puts the magnetic metals Cr, Fe and Co too low in energy beside many of their compounds, so one that has been made can seem unstable, most of all where that element is among its competing phases.", "r²SCAN can give a metal moments that are too large, or that the real one lacks, and can choose the wrong order."], "structure": {"cell": {"a": 4.191, "b": 10.47, "c": 13.938}, "sites": [["Y", "4c", 0, 0.1367, 0.25], ["Y", "8f", 0, 0.4157, 0.1096], ["Co", "8f", 0, 0.29, 0.5867], ["Ge", "4c", 0, 0.8336, 0.25], ["Ge", "8f", 0, 0.122, 0.0411]], "relaxed_in": "r²SCAN", "starting_structure": "a calculated one from the Materials Cloud three-dimensional crystals database, as copied in the data set Massive Atomic Diversity", "slab": {"atoms": 32, "thickness_A": 13.9, "surface_cell": {"a": 4.19, "b": 10.47, "gamma": 90.0}}}, "values": {"mean_surface_energy_J_per_m2": 1.24, "work_function_eV": [2.82, 3.07], "mean_tensile_surface_stress_averaged_over_directions_N_per_m": 1.2, "outer_atoms_move_out_from_slab_middle_A": [{"Y": -0.06}, {"Y": 0.04, "Ge": -0.12}], "moment_within_spheres_of_topmost_atoms_μB": [{"Co": 1.5}, {"Co": 1.22}], "their_moment_within_spheres_in_the_crystal_μB": [{"Co": 1.32}, {"Co": 1.32}]}, "ground_state": {"method": "r²SCAN", "program": "dft", "energy_above_hull_meV_per_atom": 11, "magnetic_order": "antiferromagnetic"}, "run_times": {"this_property": ["The learned potential PET-OMat, first guess at the structure, which DFT may not use (32 atoms): 7 s on 4 vCPUs (Intel Xeon).", "The learned potential PET-OMat, screening and relaxations of candidate slabs, 3 runs (at most 96 atoms): from 47 s (1 face) to 2.8 min (8 faces) on 16 vCPUs, summing to 4.5 min.", "r²SCAN relaxation in a fixed cell, 3 runs (spin-polarised, cell with vacuum): from 61 s (32 atoms, 27 k-points, 5 steps) to 6.7 min (96 atoms, 12 k-points, 7 steps) on 16 vCPUs (AMD EPYC), summing to 9.7 min.", "r²SCAN single point, 6 runs (spin-polarised): from 94 s (32 atoms, 78 k-points, cell with vacuum) to 10 min (96 atoms, 24 k-points, cell with vacuum) on 16 vCPUs, summing to 20 min.", "Together these used 9.0 vCPU-hours.", "These runs were for 3 cuts of its faces together."]}}